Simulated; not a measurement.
{"formula": "Na2CoGa2O6", "space_group": "C2/m", "property": "band gap", "method": {"name": "HSE06, without phonons or spin–orbit coupling", "program": "dft", "known_error": "In our tests on 44 magnetic insulators of 3d metals, HSE06 missed the measured gap, mostly an edge of absorption, by 0.7 eV on average, and was usually too wide."}, "notes": ["Whether the gap is direct is judged in the zone of the magnetic cell, which is twice as large as the crystal's primitive cell and folds its bands.", "Excitations within a partly filled d shell can absorb light far below this gap.", "The remaining notes are on the crystal's structure and ground state.", "r²SCAN+U can choose the wrong magnetic order, or give one to a crystal that really has none."], "structure": {"cell": {"a": 5.058, "b": 8.682, "c": 5.663, "beta": 107.09}, "sites": [["Na", "4g", 0, 0.1666, 0], ["Co", "2c", 0, 0, 0.5], ["Ga", "4h", 0, 0.3348, 0.5], ["O", "4i", 0.2555, 0, 0.3147], ["O", "8j", 0.2195, 0.1616, 0.6871]], "relaxed_in": "r²SCAN+U (U = 2.3 eV on Co)", "starting_structure": "a calculated one from the Alexandria database"}, "values": {"band_gap_eV": 3.11, "gap_type": "direct", "least_direct_gap_eV": 3.11, "sizes_of_the_largest_moments_within_atomic_spheres_μB": {"Co": 1.07}}, "ground_state": {"method": "r²SCAN+U", "program": "dft", "energy_above_hull_meV_per_atom": 31, "band_gap_eV": 1.99, "magnetic_order": "antiferromagnetic"}, "run_times": {"this_property": ["HSE06 single point with band energies (22 atoms, 36 k-points, bands at 4 k-points, spin-polarised): 63 s on 16 vCPUs (Intel Xeon)."]}}